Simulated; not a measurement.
{"material": "amorphous Y₂O₃", "defect": "Ge in place of Y", "method": "These results are calculated by density functional theory, in the hybrid HSE06 unless a key names another functional. The film is modelled by 6 periodic cells, with no surface, which were chosen from 12 for a low energy and a wide gap. First the learned potential PET-MAD-S 1.6 quenched them from the melt at about 600 K/ps, with springs to keep hot anions from pairing. r²SCAN then aged each by keeping whichever of over 100 local disturbances lowered it, and r²SCAN+rVV10 relaxed it to zero stress. Plain r²SCAN then relaxed its atoms once more. Each site is a random Y atom of a cell. The film only relaxes about the defect, and isn't melted or annealed with it, so an impurity that was there during growth may be bonded otherwise. Our plane-wave PAW DFT code relaxed each charge at fixed volume and spin, first in r²SCAN (500 eV) from distorted starts and from the neighbouring charges' structures, and then in HSE06 (450 eV) from the best of those, at the k-point (¼, ¼, ¼), with Γ too for the band edges. Spin–orbit coupling and zero-point motion are left out. Charged cells have Kumagai and Oba's correction, and vertical levels that of Gake et al., both in our own code, with the film's dielectric constants from perturbation theory in r²SCAN, at Γ in one to three of its cells.", "known_error": "In our tests, mostly on vacancies, H and main-group guests in oxides and nitrides, a site's thermodynamic level in HSE06 moved by 0.05 eV in VASP at the same structures (root mean square), by 0.2 in a cell four times as large, and by 0.2 with 60% more starts, which moved a mean of six sites by 0.1. Most hardly moved, and a few by 1 eV or more. Those starts moved HSE06's vertical levels by 0.4 eV, and formation energies in both HSE06 and r²SCAN by 0.2, apart from two sites in Si₃N₄. Where we compared them, HSE06's gaps of such cells lay from about 1.5 eV under measured ones (SiO₂ and AlN) to about 1 over (Nb₂O₅), so whether a level near an edge is in a real film's gap isn't settled.", "check_against_measurements": "In HSE06, eleven vertical levels in amorphous oxides were 0.9 eV from measured absorption, photoemission and detrapping energies (root mean square), which misses our bar of 0.6, though an absorption also has the attraction that these leave out. The error in a change was 1.2 eV, against 2.1 for predicting none. HSE06's thermodynamic levels in two silicate glasses failed against redox potentials in melts: under 80% of pairs were in order, and changes were worse than predicting none. A melt compensates each charge and these cells don't, and the errors follow the defect's charge, by about 1 eV for each unit.", "definitions": "A level is the Fermi level at which two relaxed charges are equal in energy, whatever barrier lies between them. A vertical level keeps the atoms of its first charge, and has no attraction between electron and hole. Each method's edges are its own highest filled and lowest empty levels of the same cell with nothing added. They can be tail states, and they and the film's own traps can lie on the miscoordinated atoms that a fast quench leaves. U is the level at which a charge gains an electron less that at which it loses one. It is given only at sites where every carrier is on or beside the defect, and the spin on the Ge changes in both steps with no bond between anions made or broken, so its mean needn't be the difference of the mean levels. A carrier counts as spread if under about half of it lies in a sphere of 15 atoms' volume. So small a cell can't hold a shallow, hydrogen-like state. A state with no unpaired electron is spin-restricted. Each method has its own state of each charge, which is the lowest that it found, except that one with a spread carrier has to be 0.7 eV lower to count, and one with a carrier trapped elsewhere 0.5 eV. Charges that weren't tried can be lower, as the film itself can trap further carriers. A bond is any contact within 0.45 Å of the covalent radii's sum that no third atom bridges at over 80°. Formation energies have the Fermi level at the method's own valence edge, and exchange atoms with Ge and hcp Y. They leave out what the glass itself gained, where undoing the defect shows a gain. If the Ge held all the change, its formal valence would be the charge plus 3.", "charges_tried": ["+1", "0", "−1"], "sites": 5, "further_sites_left_out_as_their_cells_began_to_crystallise_in_the_search": ["site 1 of 6"], "levels": [{"charges": "+1/0", "above_valence_edge_in_hse06_ev": {"mean": 3.9, "standard_deviation": 0.27, "sites": 5}, "below_conduction_edge_in_hse06_ev": {"mean": 1.26, "standard_deviation": 0.29, "sites": 5}, "above_valence_edge_by_site_in_hse06_ev": [4.08, 3.75, 4.21, 3.93, 3.53], "above_valence_edge_in_r2scan_ev": {"mean": 3.03, "standard_deviation": 0.28, "sites": 5}}, {"charges": "0/−1", "above_valence_edge_in_hse06_ev": {"mean": 2.26, "standard_deviation": 0.39, "sites": 5}, "below_conduction_edge_in_hse06_ev": {"mean": 2.9, "standard_deviation": 0.32, "sites": 5}, "above_valence_edge_by_site_in_hse06_ev": [2.04, 2.68, 2.54, 1.72, 2.31], "above_valence_edge_in_r2scan_ev": {"mean": 1.53, "standard_deviation": 0.26, "sites": 5}}, {"charges": "+1/−1", "above_valence_edge_in_hse06_ev": {"mean": 3.08, "standard_deviation": 0.22, "sites": 5}, "below_conduction_edge_in_hse06_ev": {"mean": 2.08, "standard_deviation": 0.17, "sites": 5}, "above_valence_edge_by_site_in_hse06_ev": [3.06, 3.21, 3.37, 2.83, 2.92], "above_valence_edge_in_r2scan_ev": {"mean": 2.28, "standard_deviation": 0.19, "sites": 5}}], "vertical_levels": [{"from_charge": "0", "to_charge": "+1", "above_valence_edge_in_hse06_ev": {"mean": 1.09, "standard_deviation": 0.44, "sites": 5}, "below_conduction_edge_in_hse06_ev": {"mean": 4.07, "standard_deviation": 0.47, "sites": 5}, "above_valence_edge_by_site_in_hse06_ev": [0.64, 1.04, 1.79, 1.15, 0.83]}, {"from_charge": "0", "to_charge": "−1", "above_valence_edge_in_hse06_ev": {"mean": 4.02, "standard_deviation": 0.35, "sites": 5}, "below_conduction_edge_in_hse06_ev": {"mean": 1.13, "standard_deviation": 0.37, "sites": 5}, "above_valence_edge_by_site_in_hse06_ev": [3.62, 4.14, 4.51, 4.11, 3.73]}, {"from_charge": "−1", "to_charge": "0", "above_valence_edge_in_hse06_ev": {"mean": 0.86, "standard_deviation": 0.3, "sites": 5}, "below_conduction_edge_in_hse06_ev": {"mean": 4.29, "standard_deviation": 0.24, "sites": 5}, "above_valence_edge_by_site_in_hse06_ev": [0.79, 1.28, 0.62, 0.57, 1.06]}], "u_by_charge_in_hse06_ev": {"0": {"mean": -1.64, "standard_deviation": 0.5, "sites": 5}}, "states_in_hse06": [{"charge": "+1", "sites_where_it_is_the_lowest_of_the_charges_tried_somewhere_in_the_gap": 5, "sites_by_unpaired_electrons": {"0": 5}, "bonds_of_the_added_Ge": {"O": {"mean_number": 4.4, "mean_length_angstrom": 1.82}}, "formation_energy_in_r2scan_ev": {"mean": 3.57, "standard_deviation": 0.56, "sites": 5}}, {"charge": "0", "sites_by_where_its_carriers_lie": {"on or beside the defect": 5}, "sites_where_it_is_the_lowest_of_the_charges_tried_somewhere_in_the_gap": 0, "sites_by_unpaired_electrons": {"1": 5}, "sites_by_element_with_most_spin": {"Ge": 5}, "spin_on_the_added_Ge_where_the_state_has_unpaired_electrons": {"mean": 0.45, "standard_deviation": 0.02, "sites": 5}, "bonds_of_the_added_Ge": {"O": {"mean_number": 3.2, "mean_length_angstrom": 1.86}}, "formation_energy_in_r2scan_ev": {"mean": 6.6, "standard_deviation": 0.6, "sites": 5}}, {"charge": "−1", "sites_by_where_its_carriers_lie": {"on or beside the defect": 5}, "sites_where_it_is_the_lowest_of_the_charges_tried_somewhere_in_the_gap": 5, "sites_by_unpaired_electrons": {"0": 5}, "bonds_of_the_added_Ge": {"O": {"mean_number": 3.0, "mean_length_angstrom": 1.9}, "Y": {"mean_number": 0.8, "mean_length_angstrom": 3.24}}, "formation_energy_in_r2scan_ev": {"mean": 8.13, "standard_deviation": 0.69, "sites": 5}}], "film": {"cells": 6, "atoms_in_a_cell": {"O": 63, "Y": 42}, "atoms_of_all_its_cells_by_number_of_bonds_in_r2scan": {"O": {"3": 35, "4": 296, "5": 45, "6": 2}, "Y": {"5": 39, "6": 160, "7": 53}}, "density_in_r2scan_rvv10_g_per_cm3": 5.09, "static_dielectric_constant_in_r2scan": 17.94, "electronic_dielectric_constant_in_r2scan": 3.91, "gap_in_hse06_ev": 5.2, "gap_in_r2scan_ev": 4.19, "cells_found_to_trap_one_hole_stably_with_nothing_added_in_hse06": "6 of 6", "level_of_that_hole_above_valence_edge_in_hse06_ev": {"mean": 0.88, "standard_deviation": 0.12, "sites": 6}, "cells_found_to_trap_one_electron_stably_with_nothing_added_in_hse06": "6 of 6", "level_of_that_electron_above_valence_edge_in_hse06_ev": {"mean": 4.74, "standard_deviation": 0.13, "sites": 6}}, "run_times": ["a batch of r²SCAN relaxations in our DFT code, 113 runs (105 atoms): 16 to 791 s each on 16 vCPUs (AMD EPYC).", "a batch of r²SCAN single points in our DFT code, 6 runs (105 atoms): 10 to 14 s each on 16 vCPUs (AMD EPYC).", "a batch of HSE06 relaxations in our DFT code, 35 runs (105 atoms): 92 to 880 s each on 16 vCPUs (AMD EPYC, Intel Xeon).", "a batch of HSE06 single points in our DFT code, 12 runs (105 atoms): 34 to 566 s each on 16 vCPUs (AMD EPYC)."]}